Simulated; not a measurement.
{"formula": "SrAs3", "space_group": "C2/m", "property": "effective masses", "method": {"name": "r²SCAN+rVV10 without spin–orbit coupling or phonons, as the bare bands' conductivity masses, averaged over each edge's carriers at 300 K", "program": "The DFT code and BoltzTraP2 26.3.1"}, "notes": ["A carrier's mass is the harmonic mean over directions.", "The distance to the next band is the least at one k-point, among the states within 0.1 eV of the edge.", "Coordinates of k are in the reciprocal axes of the conventional cell.", "The remaining notes are on the crystal's structure and ground state.", "A crystal with this formula and space group has been made, but this one began from another, predicted structure, and needn't have the same arrangement of atoms."], "caution": "Some of these results are doubtful; see the notes after them.", "values": {"electron_mass_mₑ": 0.32, "electron_masses_by_direction_mₑ": {"along a": 0.16, "along b": 0.41, "normal to the ab plane": 1.6}, "electron_density_of_states_mass_mₑ": 0.6, "effective_density_of_conduction_states_at_300_K_per_cm3": 1.2e+19, "conduction_bottom_at": "near k = (0.98, 0, −0.32)", "distance_to_the_next_conduction_band_eV": 0.37, "hole_mass_mₑ": 0.47, "hole_masses_by_direction_mₑ": {"along b": 0.19, "at 3° from the normal to the ab plane": 1.0, "at 3° from a": 6.6}, "hole_density_of_states_mass_mₑ": 1.2, "effective_density_of_valence_states_at_300_K_per_cm3": 3.5e+19, "valence_top_at": "Γ", "distance_to_the_next_valence_band_eV": 0.63}, "structure": {"cell": {"a": 11.94, "b": 7.803, "c": 8.893, "beta": 102.6}, "sites": [["Sr", "4i", 0.0354, 0, 0.2416], ["Sr", "4i", 0.2931, 0, 0.7297], ["As", "4i", 0.3138, 0, 0.3356], ["As", "4i", 0.4289, 0, 0.1385], ["As", "8j", 0.1041, 0.2517, 0.518], ["As", "8j", 0.1466, 0.2364, 0.9944]], "relaxed_in": "r²SCAN+rVV10", "starting_structure": "a guess, made by putting other elements into another crystal's structure, and relaxing or resizing it with learned potentials"}, "ground_state": {"method": "r²SCAN+rVV10", "program": "dft", "energy_above_hull_meV_per_atom": 19, "magnetic_order": "none"}, "notes_on_the_results": {"notes": ["The gap of these bands, 0.14 eV, is well under HSE06's with spin–orbit coupling, 0.39, so a light band's mass is probably too light.", "The remaining notes are on the crystal's structure and ground state.", "The crystal lies 19 meV per atom above another structure of this formula, one from the Materials Project in space group C2/m too but with its atoms arranged differently.", "In r²SCAN+rVV10, a gap as narrow as this crystal's is often half the real one, or less."], "on_the_method": {"known_error": "These bands' gap is far from HSE06's, which our tests don't cover, and a light band's mass can then be off by a factor of two or more."}}, "run_times": {"this_property": ["r²SCAN+rVV10 single point with band energies, 7 runs (16 atoms, 72 k-points): from 10 s (bands at 2 k-points) to 40 s (bands at 234 k-points) on 16 vCPUs (AMD EPYC), summing to 3.1 min.", "BoltzTraP2, band interpolation and Boltzmann transport (16 atoms, 3 bands, 753 irreducible k-points): 31 s on 4 vCPUs (AMD EPYC).", "Together these used 52 vCPU-minutes."]}}